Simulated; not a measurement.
{"fragment": "Ru(C6H6)", "formula": "RuC6H6", "abbreviations": {"C6H6": "benzene, C6H6"}, "face": "RuAl(110)", "about": "Part of a network of reactions for the thermal atomic layer deposition of RuAl on itself. The slab was cut from the crystal at rev-vdW-DF2's lattice (a = 2.993 Å), and is 6.3 Å thick, with its lowest 50% of atoms held and Al and Ru outermost. In rev-vdW-DF2 its surface energy is 42% above that of the lowest face that was tried, (100), at chemical potentials midway between those of the film's equilibria with its two neighbouring solids. In rev-vdW-DF2's tests of this slab with Cl, CO and an adatom, a finer k-mesh than the energies' moved an energy of adsorption by up to 0.007 eV (0.4%), a wider cell (where the site was the same) by 0.01 eV (0.6%), and more held layers by 0.05 eV (2.7%), where the percentages are of those energies' mean size. The clean slab has no moment in rev-vdW-DF2, but r²SCAN+rVV10 has a magnetic state that is 1 meV an atom lower, which isn't used.", "method": "Plane-wave PAW DFT. rev-vdW-DF2 made the structures and vibrations, from starts that learned potentials proposed, and r²SCAN+rVV10, optB88-vdW and RPBE are single points on those structures. optB88-vdW is close kin to rev-vdW-DF2, so their agreement shows little, and RPBE has no dispersion, so it binds large fragments too weakly. A star marks what is adsorbed. Each fragment is alone in its cell on a clean face, where a film that grows is crowded and rough. Energies are electronic, with no zero-point energy unless they say so. The slab is Al32Ru32, with its lowest 32 atoms held, in a cell of 1.01 nm² by 25 Å, with a dipole correction. Its k-mesh is 2×2 shifted for structures and 3×3 for energies, which are extrapolated from a Gaussian smearing of 0.2 eV. Each energy had a search for lower electronic states. rev-vdW-DF2's also tested for a magnet, and the other methods have spin only where it found one. Free molecules and solids were relaxed in rev-vdW-DF2 too, in cells and meshes of their own, and each method has one cutoff for them and the slab. Atoms count as bonded within 1.22 times the sum of their covalent radii plus 0.1 Å, and hollows of different stacking aren't told apart. Wavenumbers are with the slab held still, so by the reduced mass the stretch of a bond to one of its atoms is too low, by up to about half where that atom is much the lighter.", "search": "The learned potential PET-MAD relaxed 112 starts, which were made by docking it at random sites. It then tried 96 changes to the lowest. Another learned potential relaxed 144 more starts. DFT relaxed 6 of the proposed structures.", "known_errors": ["Against 9 binding energies of H, O and small molecules on Ru, Rh and Ir, derived from measurements, the mean absolute error was 0.33 eV (29% of the mean size) in rev-vdW-DF2, 0.49 (43%) in r²SCAN+rVV10, 0.33 (29%) in optB88-vdW and 0.29 (25%) in RPBE. In rev-vdW-DF2, all of them were too strong. RPBE's error is mostly that of NH₃ and two alkanes, which it binds too weakly or not at all. In rev-vdW-DF2, 7 differences between them of over 0.2 eV (0.61 on average) were 25% off, and 100% had the right sign. So rev-vdW-DF2 missed our pass mark (0.2 eV and 25%, with differences under 50% off and 85% right in sign). Trends between faces are barely tested. No measured case had a halogen, a precursor or a large ligand, or was on Mo or a compound.", "In all 26 whole reactions that were checked against tabulated enthalpies (of metal halides, carbonyls and RuO₄), all four methods put the way from the gaseous precursor to the film too far uphill, by a mean 1.6 to 1.9 eV a molecule (47% to 57% of the mean size). Their spread doesn't show this error, and how it's shared among the steps is unknown.", "A random 75 early fragments were searched again, about three times as hard and from another seed. In rev-vdW-DF2 that found a state over 0.1 eV lower (3% of a mean formation energy) in 6 of them, by at most 0.8 eV. The larger ones among them had had about 50 to 65 starts on PET-MAD, where later ones have 112."], "first_starts_that_became_something_else_on_PET-MAD": {"Ru(cyclo[CCHCHCH])(C2H2)* + H*": 1}, "formation_energy_eV": {"reaction": "Ru(solid) + 6 CH4(g) → Ru(C6H6)* + 9 H2(g)", "rev-vdW-DF2": 5.77, "r²SCAN+rVV10": 6.47, "optB88-vdW": 5.71, "RPBE": 7.24, "range": "1.53 eV, 24% of their mean size (0.76 eV without RPBE)", "signs": "agree"}, "in_rev-vdW-DF2": {"bonded": "Ru to 2 Al and 2 Ru", "bonds_to_the_slab_Å": {"Ru1–Ru(s)": [2.46, 2.46], "Ru1–Al(s)": [2.76, 2.76]}, "own_bonds_Å": {"Ru1–C2": 2.24, "Ru1–C4": 2.25, "C2–C4": 1.43, "Ru1–C6": 2.29, "C4–C6": 1.42, "Ru1–C8": 2.24, "C6–C8": 1.42, "Ru1–C10": 2.25, "C8–C10": 1.43, "Ru1–C12": 2.29, "C2–C12": 1.42, "C10–C12": 1.42}, "bader_charge_e": -0.14, "bader_charges_e": {"Ru1": -0.08, "C2": -0.08, "C4": -0.08, "C6": -0.06, "C8": -0.08, "C10": -0.08, "C12": -0.06}, "work_function_eV": {"clean": 4.91, "with_it": 3.89}, "d_band_centre_of_the_bonded_atoms_when_clean_eV": -0.83, "largest_move_of_a_slab_atom_Å": 0.09, "wavenumbers_cm-1": "41 43 59 88 119 146 283 297 317 385 389 584 587 596 767 838 859 901 906 936 964 984 986 1004 1127 1129 1135 1317 1369 1420 1430 1471 1487 3084 3087 3095 3097 3106 3107", "poses_and_their_eV_above_it_on_the_structures_mesh": [["Ru to 2 Al and 2 Ru", 0.0], ["Ru to 2 Al and 2 Ru; C to 1 Ru (×4); C to 1 Al; C to 1 Al and 1 Ru", 0.2], ["Ru to 2 Al and 2 Ru; C to 1 Ru (×2)", 0.57], ["Ru to 2 Al and 2 Ru; C to 1 Ru (×2); C to 2 Ru; H to 1 Ru", 0.68]], "structure_Å": "Ru1 0.00 0.00 1.84; C2 -1.38 0.30 3.58; H3 -2.44 0.55 3.51; C4 -0.42 1.36 3.58; H5 -0.75 2.39 3.51; C6 0.97 1.06 3.62; H7 1.70 1.86 3.59; C8 1.38 -0.30 3.58; H9 2.44 -0.54 3.51; C10 0.42 -1.35 3.59; H11 0.75 -2.39 3.52; C12 -0.97 -1.05 3.63; H13 -1.70 -1.85 3.59; Al(s) 1.74 -1.23 0.08; Al(s) -1.74 1.23 0.08; Ru(s) 0.92 1.29 -0.03; Ru(s) -0.92 -1.30 -0.03"}, "run_times": ["a search for a fragment's poses with the learned potential PET-MAD (77 atoms): 338 s on 16 vCPUs (Intel Xeon).", "relaxations with a learned potential, and not DFT (77 atoms): 13 s on one shared H100.", "rev-vdW-DF2 relaxation of a slab, 7 runs (64 to 77 atoms): 22 to 596 s each on 16 vCPUs (AMD EPYC, Intel Xeon).", "rev-vdW-DF2 single point on a slab, with a search for lower electronic states, 3 runs (64 to 77 atoms): 15 to 615 s each on 16 vCPUs (AMD EPYC, Intel Xeon).", "r²SCAN+rVV10 single point on a slab, with a search for lower electronic states, 2 runs (64 to 77 atoms): 89 to 202 s each on 16 vCPUs (AMD EPYC, Intel Xeon).", "optB88-vdW single point on a slab, with a search for lower electronic states, 2 runs (64 to 77 atoms): 29 to 42 s each on 16 vCPUs (AMD EPYC).", "RPBE single point on a slab, with a search for lower electronic states, 2 runs (64 to 77 atoms): 24 to 48 s each on 16 vCPUs (AMD EPYC, Intel Xeon).", "rev-vdW-DF2 force constants of an adsorbate by finite differences in the DFT code, 3 runs (77 atoms): 282 to 1,014 s each on 16 vCPUs (AMD EPYC, Intel Xeon)."]}